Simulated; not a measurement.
{"formula": "Ra2NbMoO6", "space_group": "Fm-3m", "property": "refractive index and optical absorption", "method": {"name": "r²SCAN+U by independent particles, moved to HSE06's gap, without excitons, local fields, phonons or spin–orbit coupling", "program": "dft", "known_error": "We have no test on magnets, and in our tests on 54 other crystals with direct gaps over 1.2 eV, it missed the refractive index measured below the gap by 3% on average."}, "notes": ["In a magnet one shift for all transitions is crude, and those within an ion's own shell, which colour many such crystals, are missing. Its magnetic order, with its orbitals, has less symmetry than the given structure, and so adds to any difference between polarisations. Domains, or warmth, would average that part out.", "Spin–orbit coupling, which is left out, may change the gap and this spectrum.", "The onsets share the error of HSE06's gap. In our one test on a magnet of a 4d or 5d metal HSE06's gap was about 2 eV wider than the measured one, and in 44 magnetic insulators of 3d metals it missed by 0.7 eV on average.", "The remaining notes are on the crystal's structure and ground state.", "Nearly all the compounds of Ra from which the hull is built are copies of like elements' compounds, so a missing competing phase is likelier than usual.", "The gap in r²SCAN+U may be too narrow, but a U on Mo or W can also open a gap in a crystal that is really a metal.", "r²SCAN+U can choose the wrong magnetic order, or give one to a crystal that really has none."], "caution": "Some of these results are doubtful; see the notes after them.", "values": {"refractive_index_at_long_wavelengths": 2.44, "electronic_permittivity": 5.97, "refractive_index_at_589_nm": 2.76, "abbe_number": null, "onset_of_direct_absorption_at_1_per_μm_eV": 2.56, "onset_above_band_gap_eV": 1.18, "onset_of_direct_absorption_at_10_per_μm_eV": 2.66, "direct_absorption_at_589_nm_per_μm": 0.041, "efficiency_of_an_ideal_solar_cell_0.5_μm_thick_by_direct_absorption_percent": 6.0}, "structure": {"cell": {"a": 8.322}, "sites": [["Ra", "8c", 0.25, 0.25, 0.25], ["Nb", "4a", 0, 0, 0], ["Mo", "4b", 0.5, 0.5, 0.5], ["O", "24e", 0.2416, 0, 0]], "relaxed_in": "r²SCAN+U (U = 2.7 eV on Mo)", "starting_structure": "a guess, made by putting other elements into another crystal's structure, with its cell estimated from like compounds, by learned potentials and a fit to DFT's volumes"}, "ground_state": {"method": "r²SCAN+U", "program": "dft", "energy_above_hull_meV_per_atom": 0, "magnetic_order": "antiferromagnetic"}, "notes_on_the_results": {"notes": ["Every transition is moved down by 0.23 eV, which makes the least direct gap 1.85 eV, as in HSE06. The band gap in HSE06 is 1.38 eV, and without phonons nothing is absorbed between the two.", "The transition across r²SCAN+U's least direct gap is weak: its Kane energy 2|p|²/m is 0.03 eV, as a mean over polarisations. That is summed over the 2 transitions within about 0.03 eV of the lowest. The first transition at that point whose mean Kane energy is 1 eV or more lies 0.83 eV higher.", "Direct absorption that is under 1 per μm, but can still matter in a thick piece, begins at the least direct gap of 1.85 eV.", "Some polarisation reaches 1 per μm at 2.55 eV, and at 2.63 eV all of them do, a spread of 0.08 eV.", "Up to 9 eV, the mean ε₂, smoothed by 0.1 eV, has peaks of 12 at 2.8 eV, 6.9 at 5.0 eV and 4.3 at 6.0 eV.", "Light of 589 nm lies above the direct gap, so the index there is the real part of a complex one, which we haven't tested and which can change fast with the wavelength. The mean index rises by 0.7853 from 656 to 486 nm, for an Abbe number of 2.2, which doesn't count, since the crystal absorbs at or near those wavelengths.", "Sunlight (AM1.5G) offers 33.5 mA/cm² above the band gap of 1.38 eV, of which a film 500 nm thick on a mirror, with no reflection at its front, absorbs 6.2 by direct transitions. With only the radiative loss of a perfect absorber with that gap, a film's efficiency would be 6.0%. With so indirect a gap a real film also absorbs with a phonon's help, as silicon does, and could be far more efficient.", "The order of its spins splits polarisations that the given structure makes alike, so the spread of the onsets is unsure, and the birefringence may owe something to that order.", "HSE06 can hold up moments and open a false gap in a compound of a 4d or 5d metal that is really a metal, as many ruthenates and molybdates are.", "The remaining notes are on the crystal's structure and ground state.", "The lowest calculated mixture of competing phases rests on the fitted energy of Mo, with which that metal's compounds are usually off by 0.1 eV for each of its atoms, and seldom by over 0.3. Alloys and other metal-rich compounds of Mo are left out in r²SCAN+U, and one of them might lower the mixture."]}, "run_times": {"this_property": ["HSE06 single point with band energies (20 atoms, 3×3×3 k-mesh, bands at 6 k-points, spin-polarised): 28 s on 32 vCPUs (Intel Xeon).", "PBEsol+U single point (20 atoms, 8 k-points, spin-polarised): 7 s on 4 vCPUs (Intel Xeon).", "HSE06 single point (20 atoms, 3×3×3 k-mesh, spin-polarised): 17 s on 16 vCPUs (AMD EPYC).", "r²SCAN+U single point with independent-particle optics, 2 runs (20 atoms, 150 k-points, spin-polarised): 18 s (1 k-point for the optics, 69 empty bands) and 42 min (102 empty bands, k·p interpolation between the k-points) on 16 vCPUs (Intel Xeon).", "Together these used 12 vCPU-hours."]}}